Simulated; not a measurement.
{"formula": "Mg2TiRh5B2", "space_group": "P4/mbm", "property": "surface energy and work function", "of": {"face": "(2 1 0)", "terminations": ["Mg, with Mg at 0.62 Å and TiRh3 at 0.74 Å beneath it as cut", "Rh2B2, with Rh at 0.25 Å beneath it as cut"]}, "method": {"name": "r²SCAN on a slab", "program": "dft", "known_error": "In our r²SCAN tests, work functions were 0.2 eV too low on average and up to 0.7 (37 faces of 16 crystals), and five elements' mean surface energies within 21% of measurement; compounds' are untested."}, "notes": ["The surface stress is rough: in our test on one face of a metal, it went from 0.8 to 1.9 N/m with the mesh and the thickness.", "The cut breaks 22.7 Mg–Rh (2.76 to 2.93 Å), 13.0 Rh–Rh (2.75 to 3.02 Å), 9.7 Mg–B (2.66 to 2.86 Å), 9.7 Ti–Rh (2.59 Å) and 6.5 Rh–B (2.16 to 2.20 Å) bonds per nm², for the two new faces together.", "The slab's two sides differ, so its energy and stress are their means, and any pair of numbers is in the order of the terminations.", "The slab is bare and stoichiometric. A learned potential (PET-OMat) chose its cut and starting positions, from which r²SCAN relaxed it, with its middle held. A reconstruction may have been missed, and no other thickness was tried."], "caution": "Some of these results are doubtful; see the notes after them.", "values": {"mean_surface_energy_J_per_m2": 2.18, "work_function_eV": [3.95, 4.79], "mean_tensile_surface_stress_averaged_over_directions_N_per_m": 1.1, "outer_atoms_move_out_from_slab_middle_A": [{"Mg": -0.23}, {"B": {"least": -0.44, "greatest": -0.34}, "Rh": -0.18}]}, "structure": {"cell": {"a": 9.388, "c": 2.936}, "sites": [["Mg", "4g", 0.1764, 0.6764, 0], ["Ti", "2a", 0, 0, 0], ["Rh", "2c", 0, 0.5, 0.5], ["Rh", "8j", 0.071, 0.2163, 0.5], ["B", "4g", 0.3764, 0.8764, 0]], "relaxed_in": "r²SCAN", "starting_structure": "a calculated one from the Materials Cloud three-dimensional crystals database, as copied in the data set Massive Atomic Diversity", "slab": {"atoms": 60, "thickness_A": 12.6, "surface_cell": {"a": 2.94, "b": 20.99, "gamma": 90.0}}}, "ground_state": {"method": "r²SCAN", "program": "dft", "energy_above_hull_meV_per_atom": 2, "magnetic_order": "none"}, "notes_on_the_results": {"notes": ["The final run, on a finer mesh than the relaxation's, leaves forces of up to 0.09 eV/Å, so the moves are rough.", "Another cut of this face gives 2.21 J/m², as the mean of its two sides."]}, "run_times": {"this_property": ["The learned potential PET-OMat, first guess at the structure, which DFT may not use (20 atoms): 8 s on 4 vCPUs (AMD EPYC).", "The learned potential PET-OMat, screening and relaxations of candidate slabs, 3 runs (at most 112 atoms): from 59 s (1 face) to 3.1 min (9 faces) on 16 vCPUs (AMD EPYC), summing to 6.2 min.", "r²SCAN relaxation in a fixed cell, 7 runs (cell with vacuum): from 59 s (40 atoms, 39 k-points, 5 steps) to 5.8 min (60 atoms, 26 k-points, 5 steps) on 16 vCPUs (Intel Xeon), summing to 18 min.", "r²SCAN single point, 11 runs: from 28 s (20 atoms, 950 k-points) to 3.5 min (60 atoms, 57 k-points, cell with vacuum) on 16 vCPUs (Intel Xeon), summing to 19 min.", "Together these used 11 vCPU-hours.", "These runs were for 7 cuts of its faces together."]}}